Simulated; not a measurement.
{"formula": "CoIrSi", "space_group": "Pnma", "property": "Mössbauer parameters", "of": {"nucleus": "193Ir"}, "method": {"name": "r²SCAN", "program": "dft", "known_error": "These runs use the DFT code's usual PAW data, as the ground state did."}, "notes": ["The hyperfine field rests on the calculated magnetic order, leaves out its orbital and dipolar parts, which can be as large, and isn't given as a value. It has hardly been tested at this nucleus, and may be several times off.", "Spin–orbit coupling is left out, which can move the gradients at and beside Ir. In our tests it moved some heavy elements' by next to nothing, and Bi's in Bi₂Se₃ by over half.", "The gradients are those of the magnetic state, whose order, uneven filling of the orbitals or slight distortion can give a site a gradient or an asymmetry that the structure's symmetry forbids.", "The remaining notes are on the crystal's structure and ground state.", "r²SCAN puts the magnetic metals Cr, Fe and Co too low in energy beside many of their compounds, so one that has been made can seem unstable, most of all where that element is among its competing phases.", "r²SCAN can give a metal moments that are too large, or that the real one lacks, and can choose the wrong order."], "values": {"sites": {"Ir": {"isomer_shift_mm_per_s": 0.08, "quadrupole_splitting_mm_per_s": 1.32, "Vzz_1e21_V_per_m2": 8.28, "asymmetry": 0.44, "Vzz_axis": "along a (towards a neighbouring Si)", "contact_hyperfine_field_T": null}}}, "structure": {"cell": {"a": 5.058, "b": 3.897, "c": 7.431}, "sites": [["Co", "4c", 0.0308, 0.25, 0.2202], ["Ir", "4c", 0.1833, 0.25, 0.5614], ["Si", "4c", 0.1886, 0.25, 0.8916]], "relaxed_in": "r²SCAN", "starting_structure": "a calculated one from the Alexandria database"}, "ground_state": {"method": "r²SCAN", "program": "dft", "energy_above_hull_meV_per_atom": 33, "magnetic_order": "ferromagnetic"}, "notes_on_the_results": {"notes": ["The parameters are for atoms at rest. Velocities are for the γ ray of 73 keV. The splitting has the sign of eQVzz, for the ground level's tabulated quadrupole moment Q of +751 mb (Stone, IAEA, INDC(NDS)-0833, 2021).", "At Ir the calculation gives a contact hyperfine field of −51.3 T, counted as positive along the crystal's net spin moment.", "By Löwdin's projections in the DFT code, Ir's d orbitals hold 8.15 electrons, and dxy + dx²−y² − (dxz + dyz)/2 − dz² is +0.01, with z along the axis of Vzz. These counts move charge from anions to cations, so they compare only between sites with like neighbours, and to about 0.03 electron. A positive imbalance makes Vzz more positive, but uneven p orbitals, which aren't counted, often outweigh it.", "The isomer shift is against Ir metal, from the density at the nucleus by a straight line that is fitted to the measured shifts of 7 sites. So few sites make the known error itself unsure, and five of them are complex ions, which we calculated in salts of our own choice."]}, "run_times": {"this_property": ["r²SCAN single point with electric field gradients (12 atoms, 1,296 k-points, spin-polarised): 46 s on 16 vCPUs (Intel Xeon).", "r²SCAN single point with electric field gradients on a coarser k-mesh as a check (12 atoms, 630 k-points, spin-polarised): 2.9 min on 4 vCPUs (Intel Xeon).", "r²SCAN single point (12 atoms, 768 k-points, spin-polarised): 48 s on 16 vCPUs (Intel Xeon).", "Together these used 37 vCPU-minutes."]}}